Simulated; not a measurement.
{"formula": "KRhF6", "space_group": "R-3", "property": "electric field gradients and quadrupole couplings", "method": {"name": "r²SCAN", "program": "dft", "known_error": "In our tests on 74 crystals, none a known magnet or with a U, 83 quadrupole couplings lay typically 10% from the measured ones, but small ones can be far off, and in four salts with nearly degenerate d orbitals Fe's Mössbauer splittings were mostly 1.6 to 3 times too large."}, "notes": ["The gradients are for atoms at rest. Vzz is the tensor's principal value of largest size. A coupling is the size of eQVzz/h, for the isotope's tabulated quadrupole moment Q (Stone, IAEA, INDC(NDS)-0833, 2021).", "The remaining notes are on the crystal's structure and ground state.", "r²SCAN can choose the wrong magnetic order, or give one to a crystal that really has none."], "caution": "The crystal's structure or ground state is in some doubt; see the notes after the results.", "structure": {"cell": {"a": 7.405, "c": 7.244}, "sites": [["K", "3a", 0, 0, 0], ["Rh", "3b", 0, 0, 0.5], ["F", "18f", 0.0639, 0.2288, 0.651]], "relaxed_in": "r²SCAN", "starting_structure": "a calculated one from the Materials Project"}, "values": {"sites": {"K": {"Vzz_1e21_V_per_m2": 0.9, "asymmetry": 0.54, "Vzz_axis": "at 81° to its shortest bond (to F)", "isotope": "39K", "quadrupole_coupling_size_MHz": 1.31, "highest_NQR_line_MHz": 0.685}, "Rh": {"Vzz_1e21_V_per_m2": 23.5, "asymmetry": 0.55}, "F": {"Vzz_1e21_V_per_m2": 17.8, "asymmetry": 0.45}}}, "ground_state": {"method": "r²SCAN", "program": "dft", "energy_above_hull_meV_per_atom": 0, "magnetic_order": "antiferromagnetic"}, "notes_on_the_results": {"notes": ["The gradients are those of the magnetic state, whose order, uneven filling of the orbitals or slight distortion can give a site a gradient or an asymmetry that the structure's symmetry forbids. Where it makes a site's atoms differ, the largest is given. Vzz runs from +16.5 to +17.8 at F. An NQR line leaves out the hyperfine field of that order, which would split it.", "The remaining notes are on the crystal's structure and ground state.", "In its magnetic order, a distortion strains the crystal by up to 1.1% and shifts atoms by up to 0.03 Å, which is averaged out in the structure that is given.", "Without a U, the gap in r²SCAN of a compound with moments on an open d shell can be several times too narrow.", "The ground state leaves out spin–orbit coupling, which is strong on Rh, and can change or remove the moments, and with them the order and any gap."]}, "run_times": {"this_property": ["r²SCAN single point with electric field gradients (16 atoms, 160 k-points, spin-polarised): 24 s on 16 vCPUs (AMD EPYC)."]}}